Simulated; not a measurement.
{"formula": "CaMnP2O7", "space_group": "P2_1/c", "property": "effective masses", "method": {"name": "r²SCAN+U without spin–orbit coupling or phonons, as the bare bands' conductivity masses, averaged over each edge's carriers at 300 K", "program": "The DFT code and BoltzTraP2 26.3.1"}, "notes": ["A carrier's mass is the harmonic mean over directions.", "The distance to the next band is the least at one k-point, among the states within 0.1 eV of the edge.", "The moments are held in their order, which a real crystal may have lost at 300 K. Another order, even of nearly the same energy, can halve or double a heavy mass.", "Values are capped at 50 mₑ. A heavier mass is only rough, and the interpolation's noise can make it far too light.", "These masses can depend strongly on the U, and with the same U two codes differed by a quarter in one of our tests. Real carriers in such a crystal may hop as small polarons, which are left out.", "Coordinates of k are in the reciprocal axes of the conventional cell.", "The remaining notes are on the crystal's structure and ground state.", "In our tests on oxides of divalent Mn or Ni, the gap in r²SCAN with a U was mostly too narrow, by up to 1.8 eV.", "r²SCAN+U can choose the wrong magnetic order, or give one to a crystal that really has none."], "caution": "Some of these results are doubtful; see the notes after them.", "values": {"electron_mass_mₑ": 0.52, "electron_masses_by_direction_mₑ": {"at 13° from [101]": 0.48, "along b": 0.53, "along [10−1]": 0.56}, "electron_density_of_states_mass_mₑ": 0.51, "effective_density_of_conduction_states_at_300_K_per_cm3": 9.2e+18, "conduction_bottom_at": "Γ", "distance_to_the_next_conduction_band_of_its_spin_eV": 0.56, "hole_mass_mₑ": "over 50", "hole_masses_by_direction_mₑ": {"at 13° from [101]": 27, "along [10−1]": "over 50", "along b": "over 50"}, "hole_density_of_states_mass_mₑ": 14, "effective_density_of_valence_states_at_300_K_per_cm3": 1.4e+21, "valence_top_at": "zone-boundary point k = (0.5, 0.5, 0)", "distance_to_the_next_valence_band_of_its_spin_eV": 0.13}, "structure": {"cell": {"a": 7.376, "b": 8.848, "c": 9.165, "beta": 116.42}, "sites": [["Ca", "4e", 0.2397, 0.0552, 0.3835], ["Mn", "4e", 0.2615, 0.0608, 0.8776], ["P", "4e", 0.0325, 0.7497, 0.4692], ["P", "4e", 0.4616, 0.7378, 0.2718], ["O", "4e", 0.0125, 0.1078, 0.635], ["O", "4e", 0.0486, 0.6083, 0.3818], ["O", "4e", 0.1102, 0.2329, 0.9533], ["O", "4e", 0.2499, 0.7108, 0.1149], ["O", "4e", 0.3854, 0.2443, 0.2968], ["O", "4e", 0.4568, 0.6178, 0.8596], ["O", "4e", 0.4839, 0.5973, 0.3758]], "relaxed_in": "r²SCAN+U (U = 1.7 eV on Mn)", "starting_structure": "a calculated one from the Alexandria database"}, "ground_state": {"method": "r²SCAN+U", "program": "dft", "energy_above_hull_meV_per_atom": 18, "magnetic_order": "antiferromagnetic"}, "notes_on_the_results": {"notes": ["Holes, whose edge lies at the zone-boundary point k = (0.5, 0.5, 0): 27.1 mₑ at 13° from [101], 69 along [10−1] and 120 along b, with a harmonic mean of 50. Their density-of-states mass, with all bands and valleys, is 14.4 mₑ. At the edge's own wavevector, the next band of its spin lies 0.18 eV lower. Among the states within 0.1 eV of the edge, that vertical distance falls to about 0.13 eV.", "The remaining notes are on the crystal's structure and ground state.", "The crystal lies 18 meV per atom above another structure of this formula, a measured one (COD 4030862) in space group P-1."], "on_the_method": {"known_error": "We have no test on magnets or on bands as narrow as its holes', whose masses depend strongly on the functional and the U, and whose real carriers often hop as small polarons."}}, "run_times": {"this_property": ["r²SCAN+U single point with band energies, 5 runs (44 atoms, 72 k-points, spin-polarised): from 57 s (bands at 50 k-points) to 3.7 min (bands at 320 k-points) on 16 vCPUs, summing to 12 min.", "BoltzTraP2, band interpolation and Boltzmann transport (44 atoms, 10 bands, 387 irreducible k-points): 5 s on 4 vCPUs (Intel Xeon).", "Together these used 3.2 vCPU-hours."]}}